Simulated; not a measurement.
{"formula": "CsAgHfTe3", "space_group": "P2_1/m", "property": "point defect", "of": {"defect": "N on Te's site", "site": ["Te", "2e", 0.5338, 0.25, 0.8705]}, "method": {"name": "DD-RSH-CAM supercell at one k-point, with the atoms held where r²SCAN+rVV10 left them after a search in PBEsol, and corrected for its size", "program": "VASP 6.6.1, with our DFT code for the band gap and the permittivities, and pydefect 0.10.1 for the correction", "known_error": "Four deep acceptors' levels were 0.4 to 1.2 eV deeper than measured."}, "notes": ["Only the nearest neighbours are listed, so longer bonds may be left out.", "The remaining notes are on the crystal's structure and ground state.", "r²SCAN+rVV10 puts Cu's and Ag's filled d levels too high, so such a compound's gap is typically 0.6 to 1.1 eV too narrow, and can close.", "With spin–orbit coupling a gap in r²SCAN+rVV10 is usually too narrow, so it needn't be nearer the real one than the gap without."], "caution": "Some of these results are doubtful; see the notes after them.", "structure": {"cell": {"a": 9.495, "b": 4.231, "c": 10.968, "beta": 113.51}, "sites": [["Cs", "2e", 0.2496, 0.25, 0.2774], ["Ag", "2e", 0.0723, 0.25, 0.6004], ["Hf", "2e", 0.6935, 0.25, 0.1632], ["Te", "2e", 0.1119, 0.25, 0.8663], ["Te", "2e", 0.5338, 0.25, 0.8705], ["Te", "2e", 0.7472, 0.25, 0.4348]], "relaxed_in": "r²SCAN+rVV10", "starting_structure": "a calculated one, made by putting other elements into a structure from the Materials Project or the Crystallography Open Database and relaxing it with the learned potential PET-OMat"}, "values": {"host_band_gap_eV": 0.96, "stable_charges": [0, -1], "transition_levels": [{"charges": "0/-1", "above_valence_band_eV": null, "below_conduction_band_eV": null}]}, "ground_state": {"method": "r²SCAN+rVV10", "program": "our DFT code", "energy_above_hull_meV_per_atom": 0, "magnetic_order": "none"}, "notes_on_the_results": {"notes": ["Those differ slightly, which adds to the error of any difference between the runs, and can by itself fail a check.", "Charges from +1 to −1 were calculated, in a supercell of 48 atoms whose images lie 11.3 Å apart. There, at one mean-value k-point, away from Γ, VASP relaxed twelve defect structures with PBEsol, and then, with r²SCAN+rVV10, the best at each charge that the defect held. A relaxation stops, often at its first step in the second functional, once it is predicted to gain under 4 meV more in the first or 8 meV in the second, and that gain is counted. One that runs out of steps may have up to 50 meV left. The size correction (after Kumagai and Oba) uses a static permittivity of 8 to 24 by axis, from our DFT code's perturbation theory with r²SCAN. That functional gives this crystal a direct gap of only 0.49 eV, so the permittivity is a rough one, from a coarse k-mesh that avoids the points of high symmetry. Of three sites it is on the one that is lowest at a charge of −1, by 0.68 and 2.23 eV in PBEsol. Its other charges were started only there, and on another site its levels may differ.", "VASP then ran DD-RSH-CAM on two of the defect's structures and on the perfect cell, with the atoms held. Those are the states that were stable in r²SCAN or might become so, and the hybrid hasn't tested any other charge. The valence-band top is the perfect cell's highest level, moved by r²SCAN's step from its k-point to the true top, and the gap of 1.0 eV is DD-RSH-CAM's by our DFT code. These values leave out spin–orbit coupling, which narrows the ground state's gap by 0.13 eV. DD-RSH-CAM's share of exact exchange falls from 100% at short range to 12% at long range, which is the inverse of the crystal's electronic permittivity, and is half way between at 0.4 Å. Where a band edge is made of d levels whose shell isn't full, DD-RSH-CAM's gap can be far too wide: by 1 to 3 eV in the monoxides from MnO to NiO (Liu et al., 2020, J. Phys.: Condens. Matter 32, 015502). In our tests it is 0.7 eV too wide in TiO₂, whose shell is empty, and in LiCoO₂, whose cobalt has no moment, it is 6.5 eV where HSE06 gives 4.2.", "A carrier is widely spread in the hybrid. In so small a cell its exchange with itself and the size correction then make its level too deep, so that isn't settled. In our tests such acceptors came out 0.15 to 0.35 eV deeper than measured.", "As the Fermi level rises through the gap, the defect's charge goes from 0 to −1. (0/−1) isn't settled, and came out 0.08 eV above the valence-band top and 0.88 eV below the conduction-band bottom. No positive state was found to be stable in the gap.", "Counting from the valence-band top, the study from r²SCAN+rVV10's energies, in HSE06's gap of 0.8 eV, has (0/−1) shallow, about 0.031 eV from the valence-band top by a hydrogen-like model.", "At a charge of −1, it has 3 Hf at 2.07 Å, where Te had 3 Hf at 2.94 Å and 2 Cs at 3.74 Å (of which 2 Cs are now 4.46 to 4.48 Å away), and lies 0.9 Å off the site. At a charge of 0, with one unpaired electron and 55% of the atoms' spin on three Te, it has 3 Hf at 2.06 Å, where Te had 3 Hf at 2.94 Å and 2 Cs at 3.74 Å (of which 2 Cs are now 4.50 Å away), and lies 0.9 Å off the site.", "At a charge of 0 a carrier has a wide orbital, which in so small a cell gains up to 0.19 eV too much by exchange with itself, so it may be bound that much less."]}, "run_times": {"this_property": ["Our DFT code, r²SCAN DFPT permittivity and Born charges with their ground state (12 atoms, 120 k-points, further k-points of its own for the field's response): 4.7 min on 16 vCPUs (Intel Xeon).", "Our DFT code, RPA@r²SCAN dielectric matrix at one q-point with its ground state (12 atoms, 2 k-points, 1,686 empty bands, 150 eV screening cutoff): 95 s on 16 vCPUs (Intel Xeon).", "Our DFT code, DD-RSH-CAM single point, 2 runs (12 atoms, 48 k-points): 2.7 to 3.1 min each on 32 vCPUs (Intel Xeon).", "Our DFT code, r²SCAN single point (12 atoms, 24 k-points): 13 s on 4 vCPUs (Intel Xeon).", "Our DFT code, r²SCAN single point (12 atoms, 120 k-points): 12 s on 16 vCPUs (Intel Xeon).", "Our DFT code, r²SCAN single point with band energies (12 atoms, 60 k-points, bands at 118 k-points): 37 s on 16 vCPUs (Intel Xeon).", "Our DFT code, r²SCAN single point with band energies, 2 runs (12 atoms): 26 s (48 k-points, bands at 4 k-points) and 41 s (60 k-points, bands at 21 k-points) on 4 vCPUs (Intel Xeon).", "Our DFT code, HSE06 single point, 2 runs (12 atoms, 48 k-points): 2.1 to 2.3 min each on 32 vCPUs (Intel Xeon).", "Our DFT code, r²SCAN DFPT permittivity and Born charges with their ground state (12 atoms, 30 k-points): 3.0 min on 16 vCPUs (AMD EPYC).", "Our DFT code, r²SCAN DFPT Γ-point phonons with their ground state (12 atoms, 30 k-points): 29 min on 16 vCPUs (Intel Xeon).", "pydefect, finite-size charge corrections, 12 runs: 2 to 5 s each on 4 vCPUs (Intel Xeon), summing to 32 s.", "Its runs, timed or not, include those on the perfect crystal, and the semilocal search for the defect's structures."]}}